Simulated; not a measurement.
{"material": "P2₁ HfZrO₄(10-2) on Fm-3m Pt(111)", "what": "A dielectric film's permittivity, and the inverse capacitance of its ideal interface, calculated in r²SCAN+rVV10", "check_against_measurements": "The interface capacitance from this method failed its check against measurements, so it is only an ideal, abrupt interface's and shouldn't be taken for a real device's. On six measured capacitors it did worse than guessing, being about 60 m²/F too low for two of amorphous Al₂O₃, for which sapphire stood in, and from 7 too low to 9 too high for the others. The permittivities were far better than guessing, but also missed the bars that were set beforehand: the static one through a few crystals with soft modes, and the electronic one narrowly.", "cell": {"method": "Both lattices are from r²SCAN+rVV10 in VASP, and the electrode is strained to fit the film. This is the pair's smallest fit, whose faces needn't be those that would grow. The learned potential PET-MAD, with D3's dispersion, relaxed 32 placings and chose the endings and how the two lie. r²SCAN+rVV10 in our DFT code then relaxed the stack to 0.01 eV/Å, within any symmetry that it nearly had, and with the electrode's last 3 Å held where that potential left it. The DFT runs have no spin. It wasn't searched for unstable modes, and nothing tests whether the two would react.", "film": {"bulk_lattice_lengths_A": [5.039, 5.06, 5.247], "atoms": 120, "thickness_between_outer_atoms_A": 22.7, "plane_at_the_interface_before_relaxing": "2 O and 1 Zr and 1 Hf"}, "electrode": {"bulk_lattice_lengths_A": [3.935, 3.935, 3.935], "atoms": 40, "thickness_between_outer_atoms_A": 8.8, "plane_at_the_interface_before_relaxing": "8 Pt", "strain_in_the_plane": "+5.0% and +2.1%"}, "shortest_distance_across": "2.03 Å, from the electrode's Pt to the film's O"}, "warnings": ["The film is one ordered cell that stands in for an alloy, and its face is named on that cell's axes."], "definitions": "The permittivity is along the film's normal. For a film of thickness t, 1/C per area is t/(ε ε₀) plus this one interface's inverse capacitance, and a capacitor's other interface adds its own. t counts from where the film would begin if all its atoms had the density of its middle, and each Å by which that plane is moved into the film adds 11.29/ε m²/F. A negative value only means that the film acts thinner than t. The added oxide thickness is the same quantity in Å of SiO₂. The electrode's imperfect screening is included. A small part of that, the Fermi level's rise within its bands, was worked out from its levels outside the program. Here t counts from 1.45 Å above the electrode's highest atom. Our DFT code's own output counts t from the input's dielectric_boundary, midway between the two sides, and lacks that small part, so it prints another value.", "with_relaxed_ions": {"method": "r²SCAN+rVV10, on 5×3 k-points with 0.15 eV of Gaussian smearing. A charged sheet over the film draws in 3×10¹² electrons per cm², and the values come from a straight line through the potential's change in the film. The ions relax in its field, at 0 K, with the film free along its normal and in shear but clamped in its plane. Constant forces cancel those that the first relaxation left.", "program": "Our DFT code (PAW, 500 eV)", "known_error": "The permittivity was a median of 4% from measurements at room temperature, on 39 crystals, but four of the five measured above 30 came out 18 to 110% too high. The inverse capacitance failed its check, and in trials on about 40 stacks a thicker film, a tighter relaxation or an electrode's finer k-mesh moved it by up to 0.8 m²/F, but for one that then fell into another structure.", "errors_from_the_lines_bend_and_any_leak_alone": {"permittivity": 0.1, "inverse_capacitance_m2_per_F": 0.05}, "static_permittivity": 20.8, "inverse_interface_capacitance_m2_per_F": 0.7, "added_oxide_thickness_A": 0.2}, "with_frozen_ions": {"method": "r²SCAN+rVV10, on 5×3 k-points with 0.15 eV of Gaussian smearing. A charged sheet over the film draws in 3×10¹² electrons per cm², and the values come from a straight line through the potential's change in the film. The ions are frozen.", "program": "Our DFT code (PAW, 500 eV)", "known_error": "The permittivity was 5% too high on average, against 36 measured crystals. This inverse capacitance wasn't compared with measurements. A k-mesh twice as fine moved it by up to 0.3 m²/F on ten electrodes. VASP repeated it within 0.5 on five of the six stacks that had a value in both codes.", "errors_from_the_lines_bend_and_any_leak_alone": {"permittivity": 0.004, "inverse_capacitance_m2_per_F": 0.02}, "electronic_permittivity": 4.85, "inverse_interface_capacitance_m2_per_F": 1.0, "added_oxide_thickness_A": 0.3}, "bulk_crystal": {"method": "The dielectric response of the film's bulk crystal in r²SCAN+rVV10, along the film's normal, at 0 K and in a fixed cell", "program": "our DFT code", "known_error": "Against measurements, the electronic value was 5% too high on average (41 crystals). The static one was a median of 5% off (43), but up to 60% too high where a mode is soft, and over three times too high in rutile.", "pressure_at_this_lattice_GPa": 0.3, "static_permittivity": 20.7, "electronic_permittivity": 4.86}, "structure": {"about": "As relaxed above. The first 120 atoms are the film's.", "cell_in_the_plane_A": [[5.06, 0.0], [0.0, 11.362]], "symbols": "Hf O Zr O O O O O O Zr O Hf Hf O Zr O O O O O O Zr O Hf Hf O Zr O O O O O O Zr O Hf Hf O Zr O O O O O O Zr O Hf Hf O Zr O O O O O O Zr O Hf Hf O Zr O O O O O O Zr O Hf Hf O Zr O O O O O O Zr O Hf Hf O Zr O O O O O O Zr O Hf Hf O Zr O O O O O O Zr O Hf Hf O Zr O O O O O O Zr O Hf Pt Pt Pt Pt Pt Pt Pt Pt Pt Pt Pt Pt Pt Pt Pt Pt Pt Pt Pt Pt Pt Pt Pt Pt Pt Pt Pt Pt Pt Pt Pt Pt Pt Pt Pt Pt Pt Pt Pt Pt", "positions_A": "0.51 9.72 38.49; 1.64 8.36 39.32; 2.44 4.11 38.72; 1.42 2.56 39.37; 1.22 5.69 38.56; 3.70 5.84 38.39; 1.67 11.33 38.37; 4.23 11.40 38.27; 4.19 3.37 37.98; 0.34 1.66 37.93; 4.12 8.62 37.62; 2.44 7.31 37.82; 5.00 5.19 36.97; 1.65 3.79 36.88; 2.81 11.07 36.68; 1.57 9.20 36.81; 1.45 1.30 36.22; 3.96 1.40 36.01; 1.23 6.67 36.15; 3.75 6.74 35.95; 4.46 10.31 35.61; 5.01 8.36 35.59; 4.34 4.08 35.33; 2.64 2.87 35.28; 0.14 0.62 34.52; 1.93 10.85 34.59; 2.54 6.48 34.26; 1.86 4.58 34.26; 1.30 8.20 33.97; 3.82 8.28 33.76; 1.35 2.17 33.75; 3.88 2.27 33.58; 4.40 5.89 33.32; 5.10 3.98 33.31; 4.41 10.92 32.99; 2.58 9.80 33.01; 5.10 7.56 32.20; 1.85 6.42 32.22; 2.58 2.04 31.90; 1.89 11.48 31.91; 1.32 3.74 31.60; 3.85 3.84 31.43; 1.32 9.06 31.45; 3.85 9.15 31.27; 4.42 1.41 30.98; 5.11 10.86 30.96; 4.39 6.47 30.66; 2.57 5.32 30.67; 5.11 3.10 29.88; 1.87 1.96 29.88; 2.58 8.92 29.59; 1.88 7.01 29.56; 1.32 10.63 29.27; 3.85 10.72 29.11; 1.31 4.59 29.10; 3.84 4.69 28.94; 4.42 8.31 28.66; 5.10 6.39 28.63; 4.40 2.00 28.33; 2.58 0.86 28.34; 5.11 9.99 27.55; 1.87 8.85 27.55; 2.57 4.46 27.25; 1.89 2.54 27.22; 1.32 6.16 26.94; 3.84 6.26 26.78; 1.32 0.12 26.78; 3.85 0.22 26.61; 4.42 3.84 26.33; 5.11 1.93 26.30; 4.40 8.89 26.00; 2.58 7.75 26.00; 5.11 5.52 25.22; 1.86 4.38 25.22; 2.58 11.35 24.93; 1.89 9.44 24.90; 1.32 1.69 24.61; 3.85 1.79 24.43; 1.32 7.02 24.45; 3.85 7.11 24.28; 4.41 10.73 23.99; 5.11 8.82 23.97; 4.39 4.43 23.67; 2.58 3.29 23.67; 5.11 1.06 22.88; 1.86 11.28 22.89; 2.58 6.88 22.58; 1.88 4.97 22.57; 1.33 8.57 22.29; 3.86 8.68 22.12; 1.32 2.55 22.13; 3.85 2.67 21.92; 4.40 6.26 21.64; 5.11 4.36 21.62; 4.41 11.34 21.32; 2.61 10.20 21.37; 0.07 7.95 20.57; 1.83 6.77 20.54; 2.57 2.43 20.26; 1.90 0.52 20.23; 1.29 4.08 19.96; 3.82 4.25 19.71; 1.36 9.45 19.86; 3.90 9.52 19.65; 4.31 1.78 19.25; 0.10 11.24 19.26; 4.31 6.94 18.98; 2.56 5.73 18.95; 5.06 3.53 18.16; 1.71 2.30 18.19; 2.69 9.31 18.01; 1.78 7.48 17.91; 1.42 10.85 17.62; 3.93 11.03 17.58; 1.24 5.02 17.60; 3.83 5.14 17.12; 4.06 8.44 16.72; 0.09 6.72 17.04; 4.19 2.42 16.70; 2.66 1.07 16.98; 4.97 4.01 6.00; 1.58 6.85 8.19; 0.72 5.43 10.34; 4.87 4.03 12.50; 1.45 4.03 14.65; 4.97 6.85 6.00; 1.58 9.69 8.19; 0.73 8.22 10.33; 4.84 6.82 12.53; 1.47 6.85 14.60; 2.44 5.43 6.00; 4.11 8.27 8.19; 3.26 6.84 10.34; 2.39 5.42 12.48; 3.87 5.32 14.84; 4.97 9.69 6.00; 1.58 1.17 8.19; 0.69 11.10 10.31; 4.90 9.65 12.42; 1.50 9.71 14.63; 2.44 8.27 6.00; 4.11 11.11 8.19; 3.24 9.68 10.30; 2.40 8.28 12.46; 4.01 8.35 14.69; 4.97 1.17 6.00; 1.58 4.01 8.19; 0.72 2.62 10.33; 4.88 1.19 12.40; 1.52 1.13 14.59; 2.44 11.11 6.00; 4.11 2.59 8.19; 3.21 1.19 10.30; 2.38 11.10 12.41; 4.06 11.12 14.61; 2.44 2.59 6.00; 4.11 5.43 8.19; 3.27 4.02 10.32; 2.40 2.61 12.48; 4.14 2.54 14.67"}, "run_times": ["structure search with the learned potential PET-MAD and D3 (160 atoms): 823 s on 16 vCPUs (AMD EPYC).", "r²SCAN+rVV10 relaxation of the stack in our DFT code (160 atoms): 894 s on 32 vCPUs (AMD EPYC).", "r²SCAN+rVV10 gating of the stack with frozen ions in our DFT code (160 atoms): 961 s on 32 vCPUs (AMD EPYC).", "r²SCAN+rVV10 gating of the stack with relaxed ions in our DFT code (160 atoms): 2,855 s on 60 vCPUs (Intel Xeon).", "r²SCAN+rVV10 dielectric response of the bulk crystal in our DFT code (12 atoms): 72 s on 16 vCPUs (AMD EPYC)."]}